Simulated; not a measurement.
{"formula": "CoFeCrO4", "space_group": "P4_122", "property": "electric field gradients and quadrupole couplings", "method": {"name": "r²SCAN+U (U = 2.3 eV on Co, 2.5 eV on Fe and 1 eV on Cr)", "program": "dft", "known_error": "In our tests on 74 crystals, none a known magnet or with a U, 83 quadrupole couplings lay typically 10% from the measured ones, but small ones can be far off, and in four salts with nearly degenerate d orbitals Fe's Mössbauer splittings were mostly 1.6 to 3 times too large."}, "notes": ["The gradients are for atoms at rest. Vzz is the tensor's principal value of largest size. A coupling is the size of eQVzz/h, for the isotope's tabulated quadrupole moment Q (Stone, IAEA, INDC(NDS)-0833, 2021). A site's number counts its element's sites in the structure's order.", "The remaining notes are on the crystal's structure and ground state.", "A non-collinear magnetic order, of which none was calculated, may be lower.", "In our tests on oxides, the gap in r²SCAN with a U missed measured ones by 0.5 eV on average, and was about as often too wide as too narrow.", "r²SCAN+U can choose the wrong magnetic order, or give one to a crystal that really has none."], "caution": "The crystal's structure or ground state is in some doubt; see the notes after the results.", "structure": {"cell": {"a": 5.943, "c": 8.392}, "sites": [["Co", "4c", 0.2512, 0.2512, 0.375], ["Fe", "4a", 0, 0.2516, 0], ["Cr", "4b", 0.5, 0.2514, 0], ["O", "8d", 0.0224, 0.2533, 0.7585], ["O", "8d", 0.2533, 0.4787, 0.9874]], "relaxed_in": "r²SCAN+U (U = 2.3 eV on Co, 2.5 eV on Fe and 1 eV on Cr)", "starting_structure": "a calculated one from the Open Quantum Materials Database"}, "values": {"sites": {"Co": {"Vzz_1e21_V_per_m2": -1.04, "asymmetry": 0.78, "isotope": "59Co", "quadrupole_coupling_size_MHz": 10.5, "highest_NQR_line_MHz": 2.11}, "Fe": {"Vzz_1e21_V_per_m2": -1.9, "asymmetry": 0.11}, "Cr": {"Vzz_1e21_V_per_m2": -0.78, "asymmetry": 0.35, "isotope": "53Cr", "quadrupole_coupling_size_MHz": 2.83, "highest_NQR_line_MHz": 1.44}, "O1": {"Vzz_1e21_V_per_m2": 2.16, "asymmetry": 0.57, "isotope": "17O", "quadrupole_coupling_size_MHz": 1.34, "highest_NQR_line_MHz": 0.379}, "O2": {"Vzz_1e21_V_per_m2": 1.78, "asymmetry": 0.67, "isotope": "17O", "quadrupole_coupling_size_MHz": 1.1, "highest_NQR_line_MHz": 0.308}}}, "ground_state": {"method": "r²SCAN+U", "program": "dft", "energy_above_hull_meV_per_atom": 8, "magnetic_order": "ferrimagnetic"}, "notes_on_the_results": {"notes": ["By Löwdin's projections, Co's d orbitals hold 7.24 electrons, and dxy + dx²−y² − (dxz + dyz)/2 − dz² is −0.04, with z along the axis of Vzz. These counts move charge from anions to cations, so they compare only between sites with like neighbours, and to about 0.03 electron. A positive imbalance makes Vzz more positive, but uneven p orbitals, which aren't counted, often outweigh it.", "The gradients are those of the magnetic state, whose order, uneven filling of the orbitals or slight distortion can give a site a gradient or an asymmetry that the structure's symmetry forbids. Where it makes a site's atoms differ, the largest is given. Vzz runs from −1.04 to +0.80 at Co, from −1.90 to −1.67 at Fe, from −0.78 to −0.36 at Cr, from +2.02 to +2.16 at O1 and from +1.61 to +1.78 at O2. An NQR line leaves out the hyperfine field of that order, which would split it.", "The remaining notes are on the crystal's structure and ground state.", "In rougher runs, whose k-points may differ, another magnetic order lies only 0.6 meV per Co or Fe or Cr atom above the one that is given, and has a gap in r²SCAN+U that is about 0.3 eV narrower.", "In its magnetic order, a distortion shifts atoms by up to 0.01 Å, which is averaged out in the structure that is given.", "The electrons with a U may settle in several states, and this is the lowest that a search found in this cell."]}, "run_times": {"this_property": ["r²SCAN+U single point with electric field gradients (28 atoms, 150 k-points, spin-polarised): 2.5 min on 16 vCPUs (AMD EPYC).", "r²SCAN+U single point (28 atoms, 150 k-points, spin-polarised): 2.5 min on 16 vCPUs (AMD EPYC).", "Together these used 79 vCPU-minutes."]}}